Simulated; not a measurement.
{"series": "Loss of CO from RhCp(CO)Z (Z neutral) as a neutral molecule, in the gas", "what_changes": "the ligand Z, which stays", "about": "These values are gathered from the members' own records, and the series may have further members that aren't given here. A pair of members is compared in the methods that have both. The methods disagree on it if two put it in opposite orders, each by more than any stated margin, and it's otherwise too close to tell if one is within that margin. Signs are counted likewise. A percentage is null where the mean size is within the margin. Agreement between methods doesn't show that they're right.", "quantities": [{"quantity": "the reaction's enthalpy at 298 K, in kJ/mol"}, {"quantity": "the length of the bond that breaks, in Å", "methods_and_checks": ["Relaxed in PBE0-D3(BJ), in the DFT code. On 33 measured gas-phase bond lengths, PBE0-D3(BJ) is off by a mean of 0.009 Å (0.5%), and passes the marks that were set beforehand."], "members": [{"member": "RhCp(C2H4)(CO) (Z = C2H4, ethylene)", "PBE0-D3(BJ)": 1.825}, {"member": "RhCp(vtms)(CO) (Z = vtms, vinyltrimethylsilane)", "PBE0-D3(BJ)": 1.821}, {"member": "RhCp(C2Me2)(CO) (Z = C2Me2, 2-butyne)", "PBE0-D3(BJ)": 1.816}, {"member": "RhCp(CO)2 (Z = CO, carbonyl)", "PBE0-D3(BJ)": 1.846}, {"member": "RhCp(CO)(N2) (Z = N2, dinitrogen)", "PBE0-D3(BJ)": 1.838}, {"member": "RhCp(CO)(CNMe) (Z = CNMe, methyl isocyanide)", "PBE0-D3(BJ)": 1.829}, {"member": "RhCp(CO)(PF3) (Z = PF3, trifluorophosphine)", "PBE0-D3(BJ)": 1.845}, {"member": "RhCp(CO)(PH3) (Z = PH3, phosphine)", "PBE0-D3(BJ)": 1.823}, {"member": "RhCp(CO)(PMe3) (Z = PMe3, trimethylphosphine)", "PBE0-D3(BJ)": 1.81}, {"member": "RhCp(CO)(PEt3) (Z = PEt3, triethylphosphine)", "PBE0-D3(BJ)": 1.808}, {"member": "RhCp(CO)(NMe3) (Z = NMe3, trimethylamine)", "PBE0-D3(BJ)": 1.804}, {"member": "RhCp(CO)(py) (Z = py, pyridine)", "PBE0-D3(BJ)": 1.812}, {"member": "RhCp(CO)(NCMe) (Z = NCMe, acetonitrile)", "PBE0-D3(BJ)": 1.819}, {"member": "RhCp(CO)(OH2) (Z = OH2, aqua)", "PBE0-D3(BJ)": 1.81}, {"member": "RhCp(CO)(thf) (Z = thf, tetrahydrofuran)", "PBE0-D3(BJ)": 1.81}, {"member": "RhCp(CO)(SMe2) (Z = SMe2, dimethyl sulfide)", "PBE0-D3(BJ)": 1.81}]}]}